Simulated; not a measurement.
{"formula": "C2H6BiN9OS", "space_group": "P-1", "property": "effective masses", "method": {"name": "r²SCAN+rVV10 without spin–orbit coupling or phonons, as the bare bands' conductivity masses, averaged over each edge's carriers at 300 K", "program": "The DFT code and BoltzTraP2 26.3.1"}, "notes": ["A carrier's mass is the harmonic mean over directions.", "The distance to the next band is the least at one k-point, among the states within 0.1 eV of the edge.", "Spin–orbit coupling on its heavy atoms can change the masses markedly.", "Coordinates of k are in the reciprocal axes of the conventional cell.", "The remaining notes are on the crystal's structure and ground state.", "r²SCAN makes azides too stable beside N₂. So an azide can seem stable though the real one would release energy by giving off N₂.", "Without spin–orbit coupling, the gap in r²SCAN+rVV10 of a compound of Pb, Bi or Po can be far wider than the real one, as it is in PbTe and Bi₂Te₃.", "With spin–orbit coupling a gap in r²SCAN+rVV10 is usually too narrow, so it needn't be nearer the real one than the gap without."], "caution": "Some of these results are doubtful; see the notes after them.", "structure": {"cell": {"a": 6.309, "b": 6.876, "c": 11.391, "alpha": 98.26, "beta": 103.97, "gamma": 104.64}, "sites": [["Bi", "2i", 0.2221, 0.3259, 0.0457], ["C", "2i", 0.121, 0.1533, 0.4055], ["C", "2i", 0.4193, 0.7381, 0.5595], ["O", "2i", 0.3105, 0.3697, 0.2657], ["N", "2i", -0.0083, 0.6207, 0.3226], ["N", "2i", 0.0064, 0.5943, 0.2239], ["N", "2i", 0.0224, 0.5657, 0.1195], ["N", "2i", 0.1272, 0.9336, 0.9242], ["N", "2i", 0.2715, 0.8722, 0.8948], ["N", "2i", 0.4087, 0.812, 0.8633], ["N", "2i", 0.411, 0.1652, 0.6944], ["N", "2i", 0.4394, 0.2595, 0.7911], ["N", "2i", 0.4705, 0.3597, 0.8932], ["H", "2i", 0.0489, 0.8851, 0.6596], ["H", "2i", 0.1323, 0.0258, 0.451], ["H", "2i", 0.1601, 0.2954, 0.4737], ["H", "2i", 0.2857, 0.6721, 0.6002], ["H", "2i", 0.3889, 0.8715, 0.5258], ["H", "2i", 0.4295, 0.6266, 0.4846], ["S", "2i", 0.3197, 0.176, 0.3169]], "relaxed_in": "r²SCAN+rVV10", "starting_structure": "a measured one from the Crystallography Open Database"}, "values": {"electron_mass_mₑ": 1.8, "electron_masses_by_direction_mₑ": {"at 4° from [1−10]": 0.7, "at 12° from [110]": 7.5, "at 7° from c": 14}, "electron_mass_within_layers_mₑ": 1.3, "electron_density_of_states_mass_mₑ": 3.8, "effective_density_of_conduction_states_at_300_K_per_cm3": 1.8e+20, "conduction_bottom_at": "zone-boundary point k = (0.5, 0, 0)", "distance_to_the_next_conduction_band_eV": 0.18, "hole_mass_mₑ": 3.4, "hole_masses_by_direction_mₑ": {"at 7° from [1−10]": 1.8, "at 18° from [110]": 5.0, "at 16° from the normal to the ab plane": 8.2}, "hole_mass_within_layers_mₑ": 2.7, "hole_density_of_states_mass_mₑ": 4.4, "effective_density_of_valence_states_at_300_K_per_cm3": 2.3e+20, "valence_top_at": "Γ", "distance_to_the_next_valence_band_eV": 0.26}, "ground_state": {"method": "r²SCAN+rVV10", "program": "dft", "energy_above_hull_meV_per_atom": 437, "magnetic_order": "none"}, "notes_on_the_results": {"on_the_method": {"known_error": "We have no test on bands as narrow as its holes', whose masses depend strongly on the functional, and whose real carriers often hop as small polarons."}}, "run_times": {"this_property": ["r²SCAN+rVV10 single point with band energies, 6 runs (40 atoms, 24 k-points): from 9 s (bands at 2 k-points) to 44 s (bands at 307 k-points) on 16 vCPUs (AMD EPYC), summing to 2.9 min.", "BoltzTraP2, band interpolation and Boltzmann transport (40 atoms, 7 bands, 595 irreducible k-points): 7 s on 4 vCPUs (AMD EPYC).", "Together these used 47 vCPU-minutes."]}}